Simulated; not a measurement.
{"formula": "Cs2MnVS4", "space_group": "Fddd", "property": "band gap", "method": {"name": "HSE06, without phonons or spin–orbit coupling", "program": "dft", "known_error": "In our tests on 44 magnetic insulators of 3d metals, HSE06 missed the measured gap, mostly an edge of absorption, by 0.7 eV on average, and was usually too wide."}, "notes": ["The least direct gap is taken within one spin.", "HSE06's band edges were sought on its k-mesh, at points where the ground state's bands lie at or near their edges, and where its own levels pointed to a narrower gap. So a place that symmetry doesn't fix is usually taken from those bands, and is only rough.", "HSE06 can open a false gap in a magnetic chalcogenide, pnictide or intermetallic compound of V, Cr, Fe, Co or Ni that is really a metal, or make a real gap far too wide: in one of our tests three times the measured one.", "Coordinates of k are in the reciprocal axes of the conventional cell.", "The remaining notes are on the crystal's structure and ground state.", "r²SCAN+rVV10 can choose the wrong magnetic order, or give one to a crystal that really has none."], "caution": "The crystal's structure or ground state is in some doubt; see the notes after the results.", "structure": {"origin_choice": 2, "cell": {"a": 5.639, "b": 13.944, "c": 24.38}, "sites": [["Cs", "16g", -0.375, 0.125, 0.3022], ["Mn", "8a", 0.125, 0.125, 0.125], ["V", "8b", 0.125, 0.125, 0.625], ["S", "32h", 0.1026, 0.2829, 0.9265]], "relaxed_in": "r²SCAN+rVV10", "starting_structure": "a calculated one from the Alexandria database"}, "values": {"band_gap_eV": 1.92, "gap_type": "indirect", "valence_top_at": "near k = (0.53, 0.05, 0.01)", "conduction_bottom_at": "Γ", "least_direct_gap_eV": 2.25, "least_direct_gap_at": "zone-boundary point k = (0.5, 0.5, 0.5)"}, "ground_state": {"method": "r²SCAN+rVV10", "program": "dft", "energy_above_hull_meV_per_atom": 16, "band_gap_eV": 0.47, "magnetic_order": "ferrimagnetic", "kind_of_order_is_decided_in_this_method": false}, "notes_on_the_results": {"notes": ["Both edges belong to the minority spin.", "The remaining notes are on the crystal's structure and ground state.", "The crystal's relaxation moved far from the starting structure.", "The magnetic order is undecided, since the lowest states are too close to rank with confidence."]}, "run_times": {"this_property": ["HSE06 single point with band energies (16 atoms, 18 k-points, bands at 9 k-points, spin-polarised): 56 s on 16 vCPUs (AMD EPYC)."]}}